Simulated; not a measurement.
{"formula": "CdSiSb2", "space_group": "I-42d", "property": "point defect", "of": {"defect": "Cd on Sb's site"}, "method": {"name": "HSE06 supercell at one k-point, with the atoms held where r²SCAN+rVV10 left them after a search in PBEsol, and corrected for its size", "program": "VASP 6.6.1, with our DFT code for the band gap and the permittivities, our DFT code for the step to the valence-band top, and pydefect 0.10.1 for the correction", "known_error": "This sort of defect wasn't checked systematically, but donors' levels deeper than 0.1 eV were 0.3 eV from measured ones on average, and anion vacancies' 0.5 eV. Any check of this hybrid's levels against measurement, here or in the notes, used r²SCAN's step from the supercell's highest filled level to the valence-band top. None was repeated with the hybrid's own step, which is used here. That step is calculated in our DFT code, and is taken to be the same in VASP."}, "notes": ["Charges from +3 to −3 were calculated, in a supercell of 48 atoms whose images lie 11.6 Å apart. There, at one mean-value k-point, away from Γ, VASP relaxed 20 defect structures with PBEsol, and then, with r²SCAN+rVV10, the best at each charge that the defect held. A relaxation stops, often at its first step in the second functional, once it is predicted to gain under 4 meV more in the first or 8 meV in the second, and that gain is counted. One that runs out of steps may have up to 50 meV left. The size correction (after Kumagai and Oba) uses a static permittivity of 16.0.", "Only the nearest neighbours are listed, so longer bonds may be left out.", "The remaining notes are on the crystal's structure and ground state.", "Without spin–orbit coupling, a narrow gap in r²SCAN+rVV10 of a compound of Sb, Te, Hg or Tl can be too wide as well as too narrow.", "With spin–orbit coupling a gap in r²SCAN+rVV10 is usually too narrow, so it needn't be nearer the real one than the gap without."], "caution": "Some of these results are doubtful; see the notes after them.", "structure": {"cell": {"a": 6.318, "c": 11.984}, "sites": [["Cd", "4a", 0, 0, 0], ["Si", "4b", 0, 0, 0.5], ["Sb", "8d", 0.2788, 0.25, 0.125]], "relaxed_in": "r²SCAN+rVV10", "starting_structure": "a calculated one from the Alexandria database"}, "values": {"host_band_gap_eV": 0.94, "stable_charges": [1, 0, -1], "transition_levels": [{"charges": "+1/0", "above_valence_band_eV": 0.42, "below_conduction_band_eV": 0.52}, {"charges": "0/-1", "above_valence_band_eV": 0.51, "below_conduction_band_eV": 0.43}]}, "ground_state": {"method": "r²SCAN+rVV10", "program": "our DFT code", "energy_above_hull_meV_per_atom": 79, "magnetic_order": "none"}, "notes_on_the_results": {"notes": ["VASP then ran HSE06 on five of the defect's structures and on the perfect cell, with the atoms held. Those are the states that were stable in r²SCAN or might become so, and the hybrid hasn't tested any other charge. The valence-band top is the perfect cell's highest level, moved by HSE06's own step from its k-point to the true top, and the gap of 0.9 eV is HSE06's by our DFT code. These values leave out spin–orbit coupling, which narrows the ground state's gap by 0.14 eV. The step from the perfect cell's highest filled level to the valence-band top is 0.42 eV, by two HSE06 runs in our DFT code on r²SCAN+rVV10's structures: the perfect supercell at its one k-point, and the crystal's own cell on a k-mesh. Having only one k-point shifts that level, usually downwards through the exact exchange, and counting the step from it cancels that error.", "As the Fermi level rises through the gap, the defect's charge goes from +1 to 0, then −1. (+1/0) lies 0.42 eV above the valence-band top and 0.52 eV below the conduction-band bottom. (0/−1) lies 0.51 eV above the valence-band top and 0.43 eV below the conduction-band bottom.", "Counting from the valence-band top, the study from r²SCAN+rVV10's energies, in the same gap, has (+1/0) at 0.35 eV; (0/−1) at 0.41 eV.", "At a charge of −1, it has 2 Si at 2.49 Å and 2 Cd at 2.78 to 2.83 Å, where Sb had 2 Si at 2.59 Å and 2 Cd at 2.80 Å, and lies 0.4 Å off the site. At a charge of 0, with one unpaired electron and 48% of the atoms' spin on two Cd, one Sb and one Si, it has 2 Si at 2.54 Å and 2 Cd at 2.81 to 3.03 Å, where Sb had 2 Si at 2.59 Å and 2 Cd at 2.80 Å. At a charge of +1, it has 2 Si at 2.55 Å and 2 Cd at 3.08 to 3.15 Å, where Sb had 2 Si at 2.59 Å and 2 Cd at 2.80 Å, and lies 0.3 Å off the site.", "The charge 0 is stable by only 0.05 eV, which is within this method's error, so it may not be stable at all."]}, "run_times": {"this_property": ["Our DFT code, r²SCAN single point, 2 runs (8 atoms): 6 s (36 k-points) and 9 s (200 k-points) on 4 vCPUs (AMD EPYC).", "Our DFT code, r²SCAN single point with band energies, 2 runs (8 atoms, 5×5×5 k-mesh): 9 s (bands at 3 k-points) and 19 s (bands at 61 k-points) on 4 vCPUs (AMD EPYC).", "Our DFT code, HSE06 single point with band energies (8 atoms, 75 k-points, bands at 2 k-points): 62 s on 16 vCPUs (AMD EPYC).", "Our DFT code, r²SCAN single point with band energies (8 atoms, 75 k-points, bands at 4 k-points): 15 s on 4 vCPUs (Intel Xeon).", "Our DFT code, r²SCAN DFPT Γ-point phonons, permittivity and Born charges with their ground state (8 atoms, 200 k-points, further k-points of its own for the field's response): 1.9 min on 16 vCPUs (Intel Xeon).", "pydefect, finite-size charge corrections, 28 runs: 2 to 3 s each on 4 vCPUs (AMD EPYC), summing to 71 s.", "Our DFT code, HSE06 single point of the perfect supercell for the step to the valence-band top (48 atoms, 1 k-point): 27 s on 16 vCPUs (Intel Xeon).", "Our DFT code, HSE06 single point with band edges for the step to the valence-band top (8 atoms, 125 k-points): 28 s on 16 vCPUs (Intel Xeon).", "Its runs, timed or not, include those on the perfect crystal, and the semilocal search for the defect's structures."]}}